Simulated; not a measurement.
{"formula": "Cu3TaTeS3", "space_group": "R3m", "property": "relaxed structure and formation energy", "method": {"name": "r²SCAN", "program": "dft", "known_error": "On compounds other than oxides and halides in our tests, it missed measured formation enthalpies by 0.06 eV per atom and volumes by 1.6% on average. Its competing phases and elements may have used any of our builds. Put on one zero, their energies agreed within 0.13 meV per atom in nine of ten, but about one magnetic run in fifty ended in another state."}, "notes": ["A learned potential took the relaxation's first steps, and DFT finished it. No distortion of lower symmetry was looked for, except any that an order of spins or orbitals brings, so the crystal may be unstable against one.", "The values with spin–orbit coupling rest on a further run, with no atom moved. All the others leave it out.", "The hull is built from a list of measured and predicted phases of these elements, in the same method. Most of those were relaxed by a learned potential and then loosely by DFT, which in a few left the potential's cell as it was.", "In our tests the cohesive energies of 22 transition metals missed by 0.4 eV per atom on average, and a compound carries its elements' errors in proportion.", "The formation energy is relative to fcc Cu, bcc Ta, trigonal Te and orthorhombic S₈.", "Our list of phases has no other structure of this formula, so none was compared.", "r²SCAN puts Cu's and Ag's filled d levels too high, so such a compound's gap is typically 0.6 to 1.1 eV too narrow, and can close."], "values": {"formation_energy_eV_per_atom": -0.629, "energy_above_hull_meV_per_atom": 0, "cohesive_energy_eV_per_atom": 4.48, "band_gap_eV": 1.76, "gap_is_direct": false, "least_direct_gap_eV": 2.28, "density_g_per_cm3": 5.61, "volume_Å3_per_atom": 22.04, "magnetic_order": "none", "formation_energy_with_spin_orbit_eV_per_atom": -0.626, "band_gap_with_spin_orbit_eV": 1.69, "least_direct_gap_with_spin_orbit_eV": 2.23, "dimensions_of_bonding": 3, "is_polar": true, "nearest_neighbours_Å": {"Ta–S": 2.3, "Cu–S": 2.33, "Cu–Te": 2.63}, "neighbours": {"Cu": "3 S (1 at 2.33 and 2 at 2.36 Å), 1 Te at 2.63 Å and 2 Ta at 2.79 and 2.83 Å [CuS₃Te tetrahedron, angles 105 to 113°]", "Ta": "3 S at 2.30 Å, 1 Te at 2.64 Å and 6 Cu (3 at 2.79 and 3 at 2.83 Å) [TaS₃Te tetrahedron]", "Te": "3 Cu at 2.63 Å and 1 Ta at 2.64 Å", "S": "1 Ta at 2.30 Å and 3 Cu (1 at 2.33 and 2 at 2.36 Å)"}, "shortest_distances_of_other_pairs_Å": {"Cu–Cu": 3.9}, "lowest_mixture_of_other_formulas": [{"formula": "Cu3TaS4", "space_group": "P-43m", "share_of_atoms": 0.5, "formation_energy_eV_per_atom": -0.722, "structure_is_from": "the Materials Project"}, {"formula": "Cu2Ta3S6", "space_group": "Cmc2_1", "share_of_atoms": 0.229, "formation_energy_eV_per_atom": -1.046, "structure_is_from": "the Materials Project"}, {"formula": "CuTe", "space_group": "C2/m", "share_of_atoms": 0.194, "formation_energy_eV_per_atom": -0.091, "structure_is_from": "our own calculations"}, {"formula": "Cu7Te4", "space_group": "P-3m1", "share_of_atoms": 0.076, "formation_energy_eV_per_atom": -0.081, "structure_is_from": "OQMD"}], "energy_above_that_mixture_meV_per_atom": -4}, "structure": {"cell": {"a": 8.073, "c": 9.37}, "sites": [["Cu", "9b", 0.1631, 0.8369, 0], ["Ta", "3a", 0, 0, 0.1708], ["Te", "3a", 0, 0, 0.4526], ["S", "9b", 0.1788, 0.8212, 0.7524]], "relaxed_in": "r²SCAN", "before_relaxation": {"source": "a calculated one, made by putting other elements into a structure from the Materials Project or the Crystallography Open Database and relaxing it with the learned potential PET-OMat", "space_group": "R3m", "cell": {"a": 8.129, "c": 9.359}, "sites": [["Cu", "9b", 0.1629, 0.8371, 0], ["Ta", "3a", 0, 0, 0.1713], ["Te", "3a", 0, 0, 0.4551], ["S", "9b", 0.1791, 0.8209, 0.7509]]}}, "notes_on_the_results": {"notes": ["Through its 1 Te and 3 S, Cu shares edges with 2 Ta, and corners with 8 Cu (Cu–S/Te–Cu 103 to 113°). Through its 1 Te and 3 S, Ta shares edges with 6 Cu.", "The CuTe in the mixture lies 12 meV per atom below a measured form, which is in space group Pmmn (COD 1526237).", "The relaxed crystal is itself among the listed phases, one from our own calculations.", "No moments survive from a start with parallel spins.", "The band gap is indirect, from the zone-boundary point k = (0, 1, 0.5) to the zone-boundary point k = (0.5, 0, 0.5). The least direct gap lies at the zone-boundary point k = (0.5, 0, 0.5). Here k is in the reciprocal axes of the conventional cell."]}, "run_times": {"relaxation_and_ground_state": ["r²SCAN single point, 3 runs (8 atoms): from 9 s (54 k-points) to 14 s (256 k-points) on 4 vCPUs (AMD EPYC), summing to 37 s.", "r²SCAN relaxation (8 atoms, 54 k-points, 5 steps): 11 s on 4 vCPUs (AMD EPYC).", "r²SCAN single point with band energies, 3 runs (8 atoms, 54 k-points): from 10 s (bands at 11 k-points) to 16 s (bands at 56 k-points) on 4 vCPUs (AMD EPYC), summing to 39 s.", "r²SCAN+SOC single point with band energies (8 atoms, 54 k-points, bands at 10 k-points): 26 s on 4 vCPUs (AMD EPYC).", "Together these used 7.5 vCPU-minutes."]}}